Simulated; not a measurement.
{"formula": "KIO3", "space_group": "R3m", "property": "the electronic and static permittivities, Born charges and optical vibrations at Γ", "method": {"name": "the dielectric response, starting from the crystal as relaxed in r²SCAN", "program": "our DFT code", "run_in": "r²SCAN", "as_run": ["Our DFT code calculated the response to a field and the vibrations at Γ by perturbation theory in r²SCAN, for the relaxed crystal."], "by_quantity": ["birefringence: r²SCAN, of the electrons alone, at long wavelengths; in size", "refractive index: r²SCAN, of the electrons alone, at long wavelengths"], "in_general": "Perturbation theory gives the electronic permittivity and, except in most magnets, the Born charges. Where it can't take the ground state's functional, another stands in. Harmonic vibrations give the ions' part. Against measurements, r²SCAN's electronic permittivity was typically 5% off (HSE06's 2%), at worst 31% high or 66% low, and the top frequency 3%. Across 120 crystals, r²SCAN's static permittivity was typically 4% off below 20, and 21% above. Our DFT code gives the electrons' response and force constants. A repeat uses VASP. Our own scripts take slopes where runs give only forces or Berry phases, impose symmetry and sum rules, find the modes, and apply Gonze and Lee's formulas.", "caveats": ["At room temperature the crystal is triclinic, so a measurement may be of that form and not of this one."]}, "notes": ["Our DFT code calculated the response to a field and the vibrations at Γ by perturbation theory in r²SCAN, for the relaxed crystal."], "values": {"electronic_permittivity": 3.41, "static_permittivity": 9.3, "refractive_index": 1.847, "birefringence": 0.137, "lowest_optical_vibration_at_Γ_in_cm⁻¹": 86, "highest_vibration_at_Γ_without_the_longitudinal_shift_in_cm⁻¹": 746, "highest_vibration_at_Γ_with_the_longitudinal_shift_in_cm⁻¹": 807}, "structure": {"cell": {"a": 6.241, "c": 7.949}, "sites": [["K", "3a", 0, 0, 0], ["I", "3a", 0, 0, 0.5044], ["O", "9b", 0.1484, 0.8516, 0.3964]], "relaxed_in": "r²SCAN", "starting_structure": "a calculated one from the Materials Project"}, "notes_on_the_results": {"notes": ["Electronic permittivity ε∞, with the ions held: 3.58 in the plane of a and b and 3.08 along c, with a mean of 3.41. Well below the gap and above the vibrations, the mean gives a refractive index of 1.847, and the birefringence is 0.137, with the lower index for a field along c.", "Born charges in e, as means over directions: K +1.23, I +3.76 (principal values +2.98, +4.15 and +4.15), O −1.66 (principal values −3.10, −0.95 and −0.93). For a shift and a field along c they are +1.19, +2.98 and −1.39.", "Static permittivity, with the ions free and the cell held: 10.1 in the plane of a and b and 7.75 along c, with a mean of 9.32. Of the 5.91 that the ions add to the mean, 3.34 comes from the vibration at 86 cm⁻¹ (kinetic energy 79% K and 12% O), 1.16 from that at 88 cm⁻¹ (82% K and 12% I) and 0.68 from that at 709 cm⁻¹ (87% O and 13% I). The polar vibrations' mean frequency, weighted by what each adds and taken over inverse squares, is 98 cm⁻¹.", "Optical vibrations at Γ, without the longitudinal shift, in cm⁻¹: 86* (×2), 88*, 104, 161* (×2), 288* (×2), 334*, 709* (×2), 746*. Those marked * are infrared-active. The lowest one's kinetic energy is 79% K and 12% O, and the highest one's 92% O. With the field that a long polar wave brings, the highest frequency in any direction is 807 cm⁻¹, and that vibration's kinetic energy is 86% O and 13% I."]}, "run_times": {"this_calculation": ["Our DFT code, r²SCAN DFPT Γ-point phonons, permittivity and Born charges with their ground state (5 atoms, 196 k-points, 784-point k-mesh for the field's response in a reduced basis, 1,568-point k-mesh for the sum of the electric susceptibility): 43 s on 16 vCPUs (AMD EPYC)."]}}